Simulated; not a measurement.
{"formula": "Mg7PtGe2", "space_group": "P3m1", "property": "plasma frequency and Fermi velocity", "method": {"name": "r²SCAN", "program": "The DFT code and BoltzTraP2 26.3.1", "known_error": "In our tests on 28 metals, its plasma frequencies missed the measured ones by 13% in the median and were mostly too high, most of all in the magnets Fe and FeSn, at 1.7 and 2.6 times the measured."}, "notes": ["BoltzTraP2 interpolated the bands from 119 irreducible k-points. The sums over the Fermi surface are at 300 K, without spin–orbit coupling. The plasma frequency is Drude's, unscreened. All electrons are taken to have one mean free path λ, which isn't calculated. Correlations that make electrons heavier are left out."], "values": {"plasma_frequency_eV": 3.56, "rms_fermi_velocity_1e5_m_per_s": 6.79, "resistivity_times_mean_free_path_1e-16_ohm_m2": 27.4, "lowest_plasma_frequency_eV": 3.28, "highest_plasma_frequency_eV": 3.7, "resistivity_times_mean_free_path_along_best_axis_1e-16_ohm_m2": 25.6, "resistivity_times_mean_free_path_along_worst_axis_1e-16_ohm_m2": 31.6}, "structure": {"cell": {"a": 4.508, "c": 11.51}, "sites": [["Mg", "1a", 0, 0, 0], ["Mg", "1a", 0, 0, 0.2449], ["Mg", "1a", 0, 0, 0.5336], ["Mg", "1b", "1/3", "2/3", 0.36], ["Mg", "1b", "1/3", "2/3", 0.8661], ["Mg", "1c", "2/3", "1/3", 0.1289], ["Mg", "1c", "2/3", "1/3", 0.6942], ["Pt", "1b", "1/3", "2/3", 0.1156], ["Ge", "1a", 0, 0, 0.768], ["Ge", "1c", "2/3", "1/3", 0.4461]], "relaxed_in": "r²SCAN", "starting_structure": "a calculated one from the Alexandria database"}, "ground_state": {"method": "r²SCAN", "program": "dft", "energy_above_hull_meV_per_atom": 68, "magnetic_order": "none"}, "notes_on_the_results": {"notes": ["The plasma frequency is 3.70 eV in the ab plane and 3.28 along c, with a root mean square of 3.56. On their own k-mesh, these sums have 0.21 states per eV and atom at the Fermi level.", "The resistivity times λ is 25.6 × 10⁻¹⁶ Ω m² in the ab plane and 31.6 along c, with a harmonic mean of 27.4."]}, "run_times": {"this_property": ["r²SCAN single point with band energies (10 atoms, 243 k-points, bands at 50 k-points): 22 s on 4 vCPUs (AMD EPYC).", "r²SCAN single point with band energies, 2 runs (10 atoms, 243 k-points): 11 s (bands at 119 k-points) and 18 s (bands at 320 k-points) on 16 vCPUs (AMD EPYC).", "BoltzTraP2, band interpolation and Boltzmann transport, 2 runs (10 atoms, 6 bands): 8 s (50 irreducible k-points) and 8 s (119 irreducible k-points) on 4 vCPUs (AMD EPYC).", "Together these used 10 vCPU-minutes."]}}